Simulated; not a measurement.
{"formula": "SrZn2", "space_group": "P6/mmm", "property": "optical response and colour of a metal", "method": {"name": "r²SCAN", "program": "dft", "known_error": "In our tests on 21 metals, its reflectance near 633 nm missed the measured one by 4 percentage points in the median, but by 19 to 28 in copper, TiN and AuAl₂, and in an earlier test by 38 in VN."}, "notes": ["The spectrum is that of independent particles, without local fields or spin–orbit coupling. The free electrons' damping isn't calculated, but taken as 0.1 eV. The transitions between bands are smeared by 0.1 eV, and their lifetimes, which would smooth peaks and dips, are left out.", "A reflectance is a flat surface's at normal incidence, and the colour is that of its mirror reflection in daylight. They and ε are means over polarisations. The film is free-standing and has that mean ε, and the sunlight is AM1.5G. The sphere is far smaller than the wavelength, and a value for a range is a mean over photon energy.", "The lowest plasmon is taken as the first energy at which ε₁ rises through zero with an ε₂ under 2, or under 5 if that zero is sharp. The strongest peak of energy loss can lie far higher. Over 8 eV ε₁ often grazes zero, so the plasmon can be many eV wide, and another zero could have counted. Its energy hasn't been tested against measurement."], "structure": {"cell": {"a": 4.506, "c": 4.266}, "sites": [["Sr", "1a", 0, 0, 0], ["Zn", "2d", "1/3", "2/3", 0.5]], "relaxed_in": "r²SCAN", "starting_structure": "a calculated one from the Alexandria database"}, "values": {"unscreened_plasma_energy_of_free_electrons_eV": 6.01, "least_unscreened_plasma_energy_over_polarisations_eV": 5.45, "polarisation_of_plasmon_and_onset": "across c", "lowest_plasmon_eV": 10.33, "interband_onset_eV": null, "reflectance_percent": {"450 nm": 64, "550 nm": 65, "633 nm": 71, "650 nm": 74}, "permittivity_at_633_nm": {"ε1": -12, "ε2": 6.9}, "interband_ε2": {"0.5 eV": 38, "0.75 eV": 13, "1 eV": 16, "1.25 eV": 17, "1.5 eV": 16, "2 eV": 6.0, "3 eV": 3.6, "5 eV": 3.2}, "plasmonic_quality_−ε1/ε2_at_633_nm": 1.8, "colour_CIELAB": {"L*": 85, "a*": 1, "b*": 2, "C*": 2}, "sunlight_absorbed_by_an_opaque_piece_percent": 27, "daylight_through_a_10_nm_film_percent": 51, "width_of_hyperbolic_range_eV": 0.0, "absorption_of_a_small_sphere_in_water_um2_per_um3": {"400 to 700 nm": 43, "700 to 1350 nm": 5.5}, "mean_interband_ε2_from_800_to_2500_nm": 17}, "ground_state": {"method": "r²SCAN", "program": "dft", "energy_above_hull_meV_per_atom": 0, "magnetic_order": "none"}, "notes_on_the_results": {"notes": ["The free electrons' plasma energy is 6.01 eV (6.3 across c and 5.5 along c). The plasmon is given for light polarised across c, where the crystal conducts best. With the transitions between bands, the lowest plasmon lies at 10.33 eV, where that polarisation's ε₁ rises through zero and ε₂, with the free electrons' part, is 0.56.", "Up to 8 eV, the mean ε₂ of the transitions between bands has local peaks of 18 at 1.2 eV and 5.2 at 3.8 eV. For light polarised across c, the ε₂ of the transitions between bands is already over 1 at 0.3 eV, the lowest energy that is looked at, so no onset is given. A clear window, in which it stays under 1 just above the plasmon, is looked for only where the plasmon lies under 5 eV.", "At 633 nm, by axis, ε is −17 + 9.0i across c and −2.5 + 2.6i along c. Depending on the polarisation, it reflects 81% across c and 51% along c, a contrast of 31 points by the unrounded values.", "Between 0.5 and 5 eV, a small sphere of it in water absorbs with its most prominent peak at 2.93 eV, where its cross-section for each volume is 130 μm² per μm³ and ε is −3.6 + 1.7i for the polarisation that absorbs most. The sphere's plasmon needs ε₁ near −3.5 and a small ε₂.", "From 4.32 eV to 5.42 eV, ε₁ is negative for one polarisation and positive for another, and that is the widest of several such stretches. But to count as hyperbolic it has to be larger in size than ε₂ in both, and no such range is 0.05 eV wide. Within that stretch it comes nearest at 4.96 eV, where ε is −1.8 + 3.1i across c and 1.2 + 3.7i along c."]}, "run_times": {"this_property": ["r²SCAN single point with independent-particle optics (3 atoms, 10×10×10 k-mesh, 46 bands, k·p interpolation between the k-points): 20 s on 4 vCPUs (AMD EPYC)."]}}